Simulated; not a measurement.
{"material": "amorphous SiO₂/largely crystalline HfO₂ with an oxide layer of 75% Ba and 25% Ta", "family": "dipole layers between amorphous silica and largely crystalline hafnia", "design": {"dopant": "Ta", "codopant": "Ba", "share": 75}, "added_cations_1e14_per_cm2": {"Ba": 5.44, "Ta": 1.81}, "method": "Learned potentials made this structure. NEP89 quenched the two films, and PET-MAD relaxed them, and then, with every mass set to 25 u, melted the middle of the stack at 5000 K, held it at 3200 K for 4.5 ps, cooled it to 1400 K in 9 ps and then to 100 K, and relaxed it. r²SCAN at 500 eV (PAW, Γ point, dipole correction) then relaxed it for up to 12 steps, towards 0.12 eV/Å. Atoms tagged 0 stayed where the potentials put them, and those tagged 2 moved as one body. The undoped stacks' and crystalline oxides' values were calculated beforehand in the DFT code, with the same PAW files. A threshold shift is the vacuum step of a blank, which is the same stack with a layer of HfO₂, less this stack's.", "check_against_measurements": "This method missed its check: for six elements, differences between mean shifts were 0.32 V off, where 0.25 was allowed and predicting no change gives 0.44. That supports a large change's direction, and not its size. The other quantities are unchecked. No measured shift was compared for Ba.", "limits": "There is no silicon channel, gate metal or fixed charge, and the layer was put at the interface by hand. The potentials have no explicit long-range electrostatics. PET-MAD's energies favour large dipoles more than r²SCAN's do, so it probably exaggerates differences between layers. The slab's free faces can set its gap. The melt's height is fixed by an assumed volume for each oxide, which the added thickness mostly repeats.", "note": "This is one small glass. Its step scatters from glass to glass by 0.6 to 1.2 V, depending on the layer, so only the mean of many is a prediction. A state's shares are as the DFT code divides it among the atoms, and another division would give other shares.", "zero_of_the_shifts": "The blank only adds HfO₂ to HfO₂, which should shift nothing, yet its vacuum step lies 0.26 ± 0.05 V from that of the stack with no layer, for an unknown cause. So the zero of these shifts is unsure by about that much, and those from the blank were mostly more negative than the measured ones.", "threshold_shift_of_all_cells_V": {"mean": -1.09, "standard_error": 0.079, "cells": 127, "mean_from_the_stack_with_no_layer": -0.825}, "r2SCAN": {"vacuum_step_hafnia_less_silica_eV": 0.345, "slab_gap_eV": 3.309, "highest_filled_state_shares": {"O": 0.94, "Si": 0.0, "Hf": 0.02, "Ta": 0.0, "Ba": 0.03}, "lowest_empty_state_shares": {"O": 0.72, "Si": 0.21, "Hf": 0.01, "Ta": 0.0, "Ba": 0.06}, "threshold_shift_V": -1.362, "largest_force_left_eV_per_angstrom": 0.086, "dopants": {"Ba": {"effective_coordination_number": 5.07, "oxygen_bond_angstrom": 2.66, "share_of_its_oxygens_on_Si": 0.33, "share_of_its_oxygens_on_Hf": 0.52}, "Ta": {"effective_coordination_number": 4.85, "oxygen_bond_angstrom": 1.936, "share_of_its_oxygens_on_Si": 0.0, "share_of_its_oxygens_on_Hf": 0.7}}, "Si_O_Si_bridges": 45, "oxygens_on_one_Si": 5, "O_O_bonds": 0}, "structure_from_the_learned_potentials": {"cell_angstrom": [10.5, 10.5, 30.0], "elements": "O Si O O O Si Si Si Si O O Si O O O O Si O O O O O O Si O Si O O O O O Si O O O O Si O O Si O O Si O Si Si O O O Si Si Si Si O Si Si O Si O O O Si Si O O O O O O O O O O Hf O O O Hf Hf Hf O O O Hf O O O O Hf Hf Hf Hf O Hf Hf O O O O O Hf Hf O O O Hf Hf Hf O O O O O O O Hf O O O O O O O Hf O O Hf Hf Hf O O Hf O O O O Hf O O O O O O Hf O O Ta O Ta O O Ba O O O O Ba Ba O O Ba Ba Ba", "tags": "1001110111111100000110001101011101111010101110000101000111010000011100012222111221212111111121221122212122212222111211122112121221112211221122121111111111111111111", "positions_angstrom": [[4.81, 10.166, 12.034], [4.524, 10.298, 5.957], [1.972, 4.996, 6.502], [3.213, 10.433, 9.963], [3.4, 3.871, 13.133], [3.281, 3.102, 11.68], [3.104, 3.962, 7.073], [10.24, 6.286, 13.644], [5.845, 9.134, 11.26], [0.729, 8.169, 10.58], [8.782, 6.01, 12.927], [0.649, 8.864, 12.032], [1.962, 3.686, 10.995], [0.445, 2.587, 12.917], [4.598, 0.019, 7.595], [3.506, 0.895, 5.293], [0.924, 6.164, 6.968], [7.426, 4.479, 6.35], [9.435, 8.549, 8.666], [10.032, 6.16, 15.189], [7.392, 9.361, 11.546], [1.912, 10.171, 6.898], [0.801, 6.593, 8.537], [9.848, 1.529, 6.301], [0.39, 7.716, 13.161], [7.529, 4.908, 12.745], [3.828, 8.836, 5.732], [8.02, 1.211, 12.424], [4.62, 3.964, 6.406], [3.196, 1.549, 12.094], [4.935, 5.837, 10.312], [10.296, 7.45, 9.47], [3.237, 8.404, 8.251], [7.554, 4.611, 11.128], [5.982, 5.509, 12.88], [3.436, 6.306, 12.422], [3.264, 0.027, 11.575], [7.57, 10.186, 7.55], [10.034, 4.166, 10.881], [2.565, 8.672, 6.777], [9.938, 9.919, 12.105], [9.697, 3.078, 6.707], [0.632, 3.755, 11.938], [5.495, 7.771, 11.988], [4.963, 6.281, 11.868], [2.15, 1.126, 6.176], [9.974, 0.565, 7.614], [9.91, 5.659, 6.584], [6.497, 2.114, 6.937], [4.712, 4.482, 9.455], [7.138, 0.727, 6.366], [8.539, 0.058, 11.495], [8.919, 4.444, 7.056], [8.658, 4.427, 8.674], [4.135, 9.626, 8.879], [8.826, 4.932, 10.176], [5.444, 9.125, 9.695], [2.7, 5.332, 13.504], [6.092, 4.233, 8.552], [2.12, 9.602, 12.291], [2.488, 2.455, 7.072], [8.942, 10.105, 8.432], [6.124, 3.7, 7.009], [1.508, 7.546, 6.294], [8.492, 1.073, 5.521], [9.181, 6.512, 10.163], [8.76, 0.295, 9.894], [0.988, 5.199, 12.968], [3.309, 4.565, 8.538], [6.03, 0.002, 5.421], [0.724, 1.404, 5.444], [4.509, 3.328, 10.634], [3.567, 2.696, 22.889], [5.317, 3.813, 23.17], [0.07, 5.223, 22.688], [5.31, 5.184, 24.639], [3.924, 6.861, 19.573], [7.025, 0.249, 20.576], [7.246, 5.257, 20.564], [7.07, 1.23, 24.279], [7.068, 10.473, 22.698], [8.65, 9.242, 20.988], [1.816, 10.433, 24.651], [5.33, 2.835, 19.183], [7.064, 7.947, 22.88], [9.259, 8.367, 17.439], [1.722, 1.081, 20.406], [7.009, 9.556, 18.899], [2.075, 8.031, 19.418], [5.433, 8.153, 18.964], [0.067, 4.849, 20.526], [3.551, 0.224, 20.52], [3.555, 5.224, 22.688], [8.86, 2.458, 18.621], [8.821, 3.811, 23.173], [8.814, 5.186, 24.64], [10.395, 3.699, 18.953], [6.928, 1.452, 18.718], [8.822, 10.434, 24.65], [5.318, 10.434, 24.653], [5.315, 9.064, 23.18], [3.402, 5.105, 20.436], [3.564, 10.472, 22.696], [5.344, 9.38, 20.955], [0.07, 2.696, 22.89], [3.561, 6.475, 24.274], [1.818, 3.814, 23.176], [0.016, 0.139, 20.539], [0.069, 10.474, 22.692], [0.063, 7.948, 22.883], [5.321, 2.376, 24.699], [1.81, 7.627, 24.703], [8.779, 4.006, 21.134], [6.714, 7.134, 20.287], [8.847, 1.306, 20.531], [3.568, 1.227, 24.279], [5.332, 4.291, 20.927], [9.13, 6.226, 19.915], [5.269, 2.503, 17.009], [1.82, 2.376, 24.707], [5.315, 7.624, 24.701], [6.937, 7.092, 17.831], [7.105, 4.004, 18.966], [7.062, 6.477, 24.269], [3.921, 1.293, 18.678], [7.06, 5.222, 22.684], [6.016, 0.409, 17.099], [8.815, 9.064, 23.176], [0.069, 1.225, 24.28], [10.007, 0.705, 18.248], [5.253, 9.031, 17.03], [8.455, 7.99, 19.245], [7.071, 2.698, 22.886], [8.811, 7.626, 24.7], [1.931, 0.237, 16.92], [1.839, 3.983, 21.118], [1.813, 9.064, 23.177], [3.563, 7.947, 22.889], [5.303, 1.488, 20.759], [3.742, 4.051, 18.844], [1.814, 5.184, 24.65], [8.818, 2.377, 24.706], [1.513, 6.107, 19.744], [0.063, 6.478, 24.273], [2.259, 2.995, 16.205], [3.583, 9.312, 19.057], [0.241, 9.651, 17.293], [1.965, 9.136, 21.113], [3.23, 1.633, 16.865], [4.286, 0.654, 15.616], [7.593, 3.798, 13.868], [9.533, 1.712, 14.73], [0.154, 8.956, 19.366], [1.573, 8.122, 17.406], [10.24, 9.799, 15.534], [8.708, 3.019, 16.787], [3.178, 8.71, 15.483], [5.891, 1.772, 13.737], [2.725, 5.929, 14.943], [7.193, 0.342, 15.602], [7.945, 8.339, 15.441], [1.138, 5.142, 16.999], [6.957, 4.742, 16.482]]}, "structure_after_r2SCAN": {"cell_angstrom": [10.5, 10.5, 30.0], "elements": "O Si O O O Si Si Si Si O O Si O O O O Si O O O O O O Si O Si O O O O O Si O O O O Si O O Si O O Si O Si Si O O O Si Si Si Si O Si Si O Si O O O Si Si O O O O O O O O O O Hf O O O Hf Hf Hf O O O Hf O O O O Hf Hf Hf Hf O Hf Hf O O O O O Hf Hf O O O Hf Hf Hf O O O O O O O Hf O O O O O O O Hf O O Hf Hf Hf O O Hf O O O O Hf O O O O O O Hf O O Ta O Ta O O Ba O O O O Ba Ba O O Ba Ba Ba", "tags": "1001110111111100000110001101011101111010101110000101000111010000011100012222111221212111111121221122212122212222111211122112121221112211221122121111111111111111111", "positions_angstrom": [[4.797, 10.106, 12.022], [4.524, 10.298, 5.957], [1.972, 4.996, 6.502], [3.211, 10.428, 9.954], [3.442, 3.855, 13.042], [3.291, 3.048, 11.626], [3.104, 3.962, 7.073], [10.272, 6.21, 13.593], [5.852, 9.107, 11.243], [0.741, 8.173, 10.558], [8.802, 5.969, 12.881], [0.646, 8.83, 12.029], [1.973, 3.615, 10.926], [0.472, 2.531, 12.858], [4.598, 0.019, 7.595], [3.506, 0.895, 5.293], [0.924, 6.164, 6.968], [7.426, 4.479, 6.35], [9.435, 8.549, 8.666], [10.087, 6.015, 15.124], [7.393, 9.369, 11.503], [1.912, 10.171, 6.898], [0.801, 6.593, 8.537], [9.848, 1.529, 6.301], [0.413, 7.642, 13.108], [7.548, 4.868, 12.721], [3.828, 8.836, 5.732], [8.048, 1.22, 12.384], [4.62, 3.964, 6.406], [3.21, 1.511, 12.086], [4.93, 5.792, 10.324], [10.296, 7.451, 9.471], [3.237, 8.404, 8.251], [7.553, 4.594, 11.1], [6.002, 5.476, 12.879], [3.456, 6.318, 12.417], [3.261, -0.006, 11.574], [7.57, 10.186, 7.55], [10.05, 4.15, 10.848], [2.565, 8.672, 6.777], [9.929, 9.876, 12.094], [9.697, 3.078, 6.707], [0.654, 3.704, 11.886], [5.554, 7.729, 11.961], [4.986, 6.251, 11.874], [2.15, 1.126, 6.176], [9.974, 0.565, 7.614], [9.91, 5.659, 6.584], [6.497, 2.114, 6.937], [4.713, 4.453, 9.453], [7.138, 0.727, 6.366], [8.551, 0.05, 11.48], [8.919, 4.444, 7.056], [8.658, 4.427, 8.674], [4.135, 9.626, 8.879], [8.834, 4.927, 10.177], [5.442, 9.105, 9.676], [2.717, 5.284, 13.446], [6.092, 4.233, 8.552], [2.11, 9.577, 12.278], [2.488, 2.455, 7.072], [8.942, 10.105, 8.432], [6.124, 3.7, 7.009], [1.508, 7.546, 6.294], [8.492, 1.073, 5.521], [9.186, 6.507, 10.156], [8.782, 0.301, 9.882], [1.028, 5.148, 12.886], [3.309, 4.565, 8.538], [6.03, 0.002, 5.421], [0.724, 1.404, 5.444], [4.515, 3.252, 10.569], [3.698, 2.396, 22.715], [5.448, 3.513, 22.997], [0.201, 4.923, 22.515], [5.441, 4.884, 24.466], [4.042, 6.549, 19.322], [7.15, -0.029, 20.424], [7.378, 4.99, 20.414], [7.201, 0.93, 24.106], [7.198, 10.173, 22.524], [8.782, 8.957, 20.815], [1.947, 10.133, 24.478], [5.46, 2.565, 19.072], [7.195, 7.647, 22.707], [9.336, 8.157, 17.293], [1.865, 0.784, 20.23], [7.11, 9.293, 18.728], [2.203, 7.76, 19.226], [5.553, 7.862, 18.787], [0.198, 4.58, 20.372], [3.689, -0.084, 20.355], [3.686, 4.924, 22.515], [8.975, 2.222, 18.51], [8.952, 3.511, 23.0], [8.945, 4.886, 24.467], [10.544, 3.425, 18.802], [7.046, 1.195, 18.582], [8.953, 10.134, 24.476], [5.448, 10.134, 24.48], [5.446, 8.764, 23.007], [3.516, 4.826, 20.268], [3.695, 10.172, 22.523], [5.467, 9.084, 20.778], [0.2, 2.396, 22.717], [3.692, 6.175, 24.1], [1.948, 3.514, 23.003], [0.149, -0.137, 20.388], [0.2, 10.174, 22.519], [0.194, 7.648, 22.71], [5.452, 2.076, 24.526], [1.94, 7.327, 24.53], [8.908, 3.719, 20.946], [6.846, 6.865, 20.106], [8.971, 1.025, 20.386], [3.699, 0.927, 24.106], [5.456, 4.014, 20.75], [9.25, 5.947, 19.73], [5.39, 2.279, 16.84], [1.951, 2.076, 24.533], [5.446, 7.324, 24.528], [7.047, 6.814, 17.65], [7.226, 3.732, 18.827], [7.193, 6.177, 24.096], [4.139, 0.967, 18.497], [7.191, 4.922, 22.511], [6.095, 0.166, 17.0], [8.946, 8.764, 23.003], [0.2, 0.925, 24.107], [10.086, 0.46, 18.085], [5.403, 8.758, 16.817], [8.577, 7.721, 19.1], [7.202, 2.397, 22.712], [8.942, 7.326, 24.527], [2.024, 0.059, 16.82], [1.963, 3.711, 20.945], [1.944, 8.764, 23.003], [3.694, 7.647, 22.716], [5.428, 1.206, 20.632], [3.816, 3.702, 18.712], [1.945, 4.884, 24.477], [8.949, 2.077, 24.533], [1.637, 5.838, 19.579], [0.194, 6.178, 24.1], [2.4, 2.813, 16.039], [3.722, 9.018, 18.863], [0.329, 9.414, 17.141], [2.11, 8.832, 20.933], [3.336, 1.438, 16.74], [4.346, 0.438, 15.476], [7.631, 3.741, 13.814], [9.632, 1.487, 14.676], [0.287, 8.7, 19.202], [1.665, 7.89, 17.233], [10.35, 9.568, 15.378], [8.836, 2.81, 16.676], [3.263, 8.532, 15.373], [5.932, 1.707, 13.773], [2.748, 5.823, 14.9], [7.258, 0.162, 15.488], [7.915, 8.111, 15.381], [1.192, 4.904, 16.883], [7.033, 4.51, 16.388]]}, "run_times": ["melt and quench of 2 cells with the learned potential PET-MAD, 64 runs (163 atoms): 2,052 to 5,131 s each on 4 vCPUs (AMD EPYC, Intel Xeon).", "r²SCAN relaxation, 128 runs (163 atoms): 124 to 1,197 s each on 16 vCPUs (AMD EPYC, Intel Xeon).", "HSE06 single point, 4 runs (163 atoms): 412 to 1,347 s each on 16 vCPUs (AMD EPYC, Intel Xeon)."]}